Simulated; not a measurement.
{"formula": "C15H8N2OS", "space_group": "P2_1", "property": "refractive index and optical absorption", "method": {"name": "r²SCAN+rVV10 by independent particles, moved to HSE06's gap, without excitons, local fields, phonons or spin–orbit coupling", "program": "dft", "known_error": "In our tests on three crystals of molecules or rare-gas atoms the refractive index was 6 to 9% too high, partly because their relaxed cells are denser than the measured ones."}, "notes": ["Local fields, which are strong in a molecule or a molecular ion, would lower the index most along its bonds, and can halve the birefringence, though they hardly changed a carbonate's.", "The onsets rest on HSE06's gap, which is too narrow in such crystals, and leave out excitons, which lower a real edge and so take back much of that error, or reverse it. In our two tests, that gap lay 0.3 and 0.4 eV above the measured edge of absorption.", "Coordinates of k are in the reciprocal axes of the conventional cell."], "caution": "The crystal's structure or ground state is in some doubt; see the notes after the results.", "values": {"refractive_index_at_long_wavelengths": 1.96, "electronic_permittivity": 3.83, "refractive_index_at_589_nm": 2.09, "refractive_index_at_589_nm_by_polarisation": {"along b": 1.72, "nearly perpendicular to the bc plane": 2.14, "at 6° from c": 2.37}, "birefringence_at_long_wavelengths": 0.532, "birefringence_at_589_nm": 0.657, "abbe_number": 6.8, "onset_of_direct_absorption_at_1_per_μm_eV": 2.82, "onset_above_band_gap_eV": 0.19, "onset_of_direct_absorption_at_10_per_μm_eV": 3.0, "direct_absorption_at_589_nm_per_μm": 0, "efficiency_of_an_ideal_solar_cell_0.5_μm_thick_by_direct_absorption_percent": 5.9}, "structure": {"cell": {"a": 11.718, "b": 3.727, "c": 13.977, "beta": 106.89}, "sites": [["C", "2a", 0.0986, 0, 0.3494], ["C", "2a", 0.1075, 0.0498, 0.4491], ["C", "2a", 0.14, 0.6111, 0.0411], ["C", "2a", 0.1435, 0.688, 0.8689], ["C", "2a", 0.1886, 0.1195, 0.3091], ["C", "2a", 0.2008, 0.5788, 0.9669], ["C", "2a", 0.2031, 0.6634, 0.7969], ["C", "2a", 0.2094, 0.2192, 0.5104], ["C", "2a", 0.2902, 0.2866, 0.3679], ["C", "2a", 0.3008, 0.3319, 0.4691], ["C", "2a", 0.3178, 0.4459, 0.9934], ["C", "2a", 0.3204, 0.5382, 0.8231], ["C", "2a", 0.3354, 0.4366, 0.6465], ["C", "2a", 0.3771, 0.4312, 0.9212], ["C", "2a", 0.3921, 0.5389, 0.7513], ["H", "2a", 0.022, 0.8612, 0.3013], ["H", "2a", 0.0389, 0.9565, 0.4809], ["H", "2a", 0.0537, 0.7942, 0.851], ["H", "2a", 0.1605, 0.7529, 0.7212], ["H", "2a", 0.1782, 0.0763, 0.2306], ["H", "2a", 0.3588, 0.3778, 0.3358], ["H", "2a", 0.3612, 0.3598, 0.0695], ["H", "2a", 0.4682, 0.3352, 0.9396], ["O", "2a", 0.4979, 0.6228, 0.7781], ["N", "2a", 0.091, 0.6425, 0.1015], ["N", "2a", 0.2312, 0.2855, 0.6105], ["S", "2a", 0.4171, 0.5106, 0.562]], "relaxed_in": "r²SCAN+rVV10", "starting_structure": "a measured one from the Crystallography Open Database"}, "ground_state": {"method": "r²SCAN+rVV10", "program": "dft", "energy_above_hull_meV_per_atom": 273, "magnetic_order": "none"}, "notes_on_the_results": {"notes": ["Every transition is moved up by 0.64 eV, which makes the least direct gap 2.82 eV, as in HSE06. The band gap in HSE06 is 2.63 eV, and without phonons nothing is absorbed between the two.", "The transition across r²SCAN+rVV10's least direct gap, at the zone-boundary point k = (0, 0, 0.5), is weak: its Kane energy 2|p|²/m is 0.42 eV, as a mean over polarisations. The first transition at that point whose mean Kane energy is 1 eV or more lies 0.91 eV higher.", "Some polarisation reaches 1 per μm at 2.82 eV, and at 3.02 eV all of them do, a spread of 0.20 eV. The first polarisation lies at 47° from a and the last at 36° from c, 84° apart.", "Up to 10 eV, the mean ε₂, smoothed by 0.1 eV, has 8 peaks, of which the lowest in energy and the most prominent are 2.1 at 3.1 eV, 5.0 at 3.6 eV, 2.9 at 4.3 eV and 5.4 at 6.1 eV.", "Sunlight (AM1.5G) offers 4.7 mA/cm² above the band gap of 2.63 eV, of which a film 500 nm thick on a mirror, with no reflection at its front, absorbs 2.8 by direct transitions. With only the radiative loss of a perfect absorber with that gap, a film's efficiency would be 5.9%.", "The remaining notes are on the crystal's structure and ground state.", "In our tests on crystals of molecules, so narrow a gap in r²SCAN+rVV10 was typically 25 to 40% narrower than HSE06's, which may itself be too narrow."]}, "run_times": {"this_property": ["HSE06 single point with band energies (54 atoms, 18 k-points, bands at 7 k-points): 88 s on 32 vCPUs (Intel Xeon).", "r²SCAN+rVV10 single point with independent-particle optics (54 atoms, 36 k-points, 227 bands, k·p interpolation between the k-points): 1.7 min on 16 vCPUs (Intel Xeon).", "r²SCAN+rVV10 single point with independent-particle optics (54 atoms, 36 k-points, 1 k-point for the optics, 72 empty bands): 49 s on 16 vCPUs (Intel Xeon).", "Together these used 87 vCPU-minutes."]}}